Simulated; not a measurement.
{"formula": "TiRh6In5", "space_group": "Cmmm", "property": "plasma frequency and Fermi velocity", "method": {"name": "r²SCAN", "program": "The DFT code and BoltzTraP2 26.3.1", "known_error": "In our tests on 28 metals, its plasma frequencies missed the measured ones by 13% in the median and were mostly too high, most of all in the magnets Fe and FeSn, at 1.7 and 2.6 times the measured."}, "notes": ["BoltzTraP2 interpolated the bands from 478 irreducible k-points. The sums over the Fermi surface are at 300 K, without spin–orbit coupling. The plasma frequency is Drude's, unscreened. All electrons are taken to have one mean free path λ, which isn't calculated. Correlations that make electrons heavier are left out."], "values": {"plasma_frequency_eV": 3.52, "rms_fermi_velocity_1e5_m_per_s": 4.88, "resistivity_times_mean_free_path_1e-16_ohm_m2": 20.3, "lowest_plasma_frequency_eV": 2.71, "highest_plasma_frequency_eV": 4.66, "resistivity_times_mean_free_path_along_best_axis_1e-16_ohm_m2": 11.4, "resistivity_times_mean_free_path_along_worst_axis_1e-16_ohm_m2": 35.0}, "structure": {"cell": {"a": 4.371, "b": 13.137, "c": 6.751}, "sites": [["Ti", "2a", 0, 0, 0], ["Rh", "4l", 0, 0.5, 0.2396], ["Rh", "8n", 0, 0.1633, 0.2446], ["In", "2d", 0, 0, 0.5], ["In", "4i", 0, 0.3345, 0], ["In", "4j", 0, 0.3341, 0.5]], "relaxed_in": "r²SCAN", "starting_structure": "a calculated one from the Alexandria database"}, "ground_state": {"method": "r²SCAN", "program": "dft", "energy_above_hull_meV_per_atom": 0, "magnetic_order": "none"}, "notes_on_the_results": {"notes": ["The plasma frequency is 4.66 eV along c, 2.84 along a and 2.71 along b, with a root mean square of 3.52. On their own k-mesh, these sums have 0.32 states per eV and atom at the Fermi level.", "The resistivity times λ is 11.4 × 10⁻¹⁶ Ω m² along c, 32.1 along a and 35.0 along b, with a harmonic mean of 20.3."]}, "run_times": {"this_property": ["r²SCAN single point with band energies, 5 runs (12 atoms, 216 k-points): from 11 s (bands at 83 k-points) to 20 s (bands at 478 k-points) on 16 vCPUs (AMD EPYC), summing to 78 s.", "BoltzTraP2, band interpolation and Boltzmann transport, 3 runs (12 atoms, 7 bands): from 4 s (83 irreducible k-points) to 7 s (192 irreducible k-points) on 4 vCPUs (AMD EPYC), summing to 16 s.", "Together these used 22 vCPU-minutes."]}}